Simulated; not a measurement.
{"what": "Modifying a surface, as before an etch: added HCl, on bare β-Si₃N₄(10-10)", "coverage": "3 HCl molecules in the cell, which is 2.3 per nm², or 1/2 for each (1×1) cell of the unreconstructed face", "series": "The coverage changes, through 1, 2, 3, 4, 6 and 9 in the cell.", "method": "Plane-wave PAW DFT in our DFT code, with a smooth cutoff centred on 570 eV, a Γ-centred 2×2 mesh, a dipole correction, and Gaussian smearing of 0.02 eV, extrapolated to zero. Slabs and gases were relaxed in r²SCAN+rVV10. RPBE, rev-vdW-DF2 and HSE06 are single points on the r²SCAN+rVV10 structures and lattice, and of those only rev-vdW-DF2 has dispersion. The cell keeps the untreated lattice, so a modified layer can be strained. Energies have no zero-point, thermal or spin–orbit terms, and none is a barrier. Each slab's energy had a search for lower electronic states, spin-polarised ones included (a lighter one in HSE06). Each gas is the lowest of a few shapes, in each functional's own lowest spin, which needn't be the measured ground state.", "starting_surface": "H₁₂N₄₈Si₃₆, over 132.4 Å². The slab was cut from the bulk crystal, with six planes of Si. Its lowest layers are held at the bulk's places, and their cut bonds are capped with H. Its top was annealed with the learned potential PET-MAD-S 1.6, and r²SCAN+rVV10 then chose among several forms. This is the cleaved face, on which half of the threefold Si atoms have sunk towards a fourth N. It has states in the gap.", "search": "Basin hopping with short anneals, on the learned potentials PET-MAD-XS and PET-MAD-S (1.6), which have no spin, tried 7,388 structures, with the added atoms on the surface, in its bonds and beneath it. From the lowest, 200 more were tried on another learned potential. The lowest structures with other added elements were also tried here, first on a learned potential. The surface's own atoms could move, but none was added or lost. A structure didn't count if a molecule had come off (but for a hydride that hydrogen bonds hold), if two like added atoms had bonded, if one lay among the held atoms, or if it stood over 6 Å above the starting top. DFT calculated 20 of them and relaxed 17, with PET-MAD-S choosing the optimiser's steps. The lowest in this cell needn't be the real surface's form, nor one that it can reach.", "known_errors": "This surface's values haven't been checked against measurements. On elemental metals, r²SCAN+rVV10 overbound 14 measured adatoms by a mean 12% of their bonds (0.41 eV), and RPBE erred by 5%. Against nine measured enthalpies of reactions among main-group gases, the bare electronic energies were off by a mean 2% (0.16 eV) in r²SCAN+rVV10, 8% in RPBE, 5% in rev-vdW-DF2 and 2% in HSE06. Against four of tungsten's fluorides, which also lack spin–orbit coupling, r²SCAN+rVV10 overbound by a mean 7% (0.9 eV). Removal energies haven't been checked against measurements, and aren't etch rates. They can jump by several eV between coverages, with how well the hole heals. Of about 1,600 whose remaining atoms another calculation also reached, a fifth were over 10% lower with the rest in its lowest known form. RPBE's removal energies can be far below the others'. In one test each on Si, TiN and HfO₂, relaxing the slabs in RPBE at its own volume raised them by 1, 5 and 19% (up to 0.65 eV), which closed under a fifth of that difference. A second search, twice as hard and from another seed, ended over 0.05 eV a cell above or below the first in 3 of 78 plain overlayers, and in 33 of 76 rebuilt layers. Those 33 differed by a median 3% of the mean reaction energy (0.04 eV), and four by over 10%. On the same structures and one k-point, VASP differed from our DFT code by a mean 0.7% in both 173 reaction energies (0.01 eV) and 100 removal energies (0.03 eV). Lower structures can still have been missed. A rebuilt layer's shift of levels depends on the structure that its search ended in, which all the methods share. In 76 such layers a second search moved it by a mean 22% (0.24 eV) in r²SCAN+rVV10, and by up to 2 eV, with a change of sign. It moved 78 plain overlayers' shifts by a mean 4%, and seven of those by 0.05 to 0.5 eV.", "lowest_structure_in_r²SCAN+rVV10": "Back bonds broken in the cell: 3. Added atoms that lie beneath a neighbour, other than H on N, O or a halogen: 0. Still whole: 0 of the 3 HCl.", "reaction_energies_eV (negative is downhill)": [{"reaction": "HCl(g) → HCl(surface, split or whole)", "mean_from_the_starting_surface": {"r²SCAN+rVV10": -4.41, "RPBE": -3.78, "rev-vdW-DF2": -4.12, "HSE06": -4.26}, "methods_on_its_sign": "they agree", "mean_from_2_to_3_in_the_cell": {"r²SCAN+rVV10": -4.48, "RPBE": -3.88, "rev-vdW-DF2": -4.21, "HSE06": -4.35}}], "the_modified_layer": {"about": "All in r²SCAN+rVV10, as means over each group. For the surface's own atoms, two numbers are the values before and after the modification. Bonds are judged by distance. A back bond joins two of the starting surface's atoms, other than H and terminal groups, and counts as broken once it's 25% longer or another atom has gone into it. ICOHP (more negative for a stronger covalent bond, and not a bond energy) and the bond order ICOBI come from our DFT code's own, still provisional projection, and compare only between bonds of the same elements. Bader's charges are left out where their basins are in doubt. Löwdin's depend on the projection, and show only trends.", "added_atoms": [{"atoms": "3 Cl, bonded to 1 Si", "height_over_those_Å": 2.04, "Bader_charge_e": -0.79, "Löwdin_charge_e": -0.24, "Cl–Si": {"length_Å": 2.043, "ICOHP_eV": -7.8, "ICOBI": 0.88}}, {"atoms": "3 H, bonded to 1 N", "height_over_those_Å": 0.77, "Bader_charge_e": 0.44, "Löwdin_charge_e": 0.35, "H–N": {"length_Å": 1.016, "ICOHP_eV": -8.6, "ICOBI": 0.82}}], "lowest_and_highest_added_atom_over_the_starting_top_Å": [0.72, 2.46], "mean_distance_to_the_nearest_like_added_atom_Å": {"Cl": 5.81, "H": 5.81}, "the_surface's_atoms": [{"atoms": "3 N, bonded to 1 H of the added atoms", "rise_Å": -0.04, "Bader_charge_e": [-2.28, -2.03], "change_of_Löwdin_charge_e": 0.05, "back_bonds_an_atom": {"before": 2.0, "kept": 2.0}, "kept_back_bonds": {"to": "Si", "length_Å": [1.614, 1.692], "ICOHP_eV": [-10.63, -8.63], "ICOBI": [1.145, 0.839]}}, {"atoms": "3 Si, bonded to 1 Cl of the added atoms", "rise_Å": 0.49, "Bader_charge_e": [3.12, 3.19], "change_of_Löwdin_charge_e": -0.1, "back_bonds_an_atom": {"before": 3.0, "kept": 3.0}, "kept_back_bonds": {"to": "N", "length_Å": [1.644, 1.72], "ICOHP_eV": [-9.75, -8.1], "ICOBI": [1.032, 0.794]}}], "broken_back_bonds_in_the_cell": 3}, "levels_eV": {"about": "The edges are the highest filled and lowest empty levels on the mesh, from the vacuum over the top face. The whole slab's are often states of its untreated back, so the upper half's take only levels with a third or more of their weight above about the starting slab's middle, and can jump by 1 eV or more as a level crosses that share. They are a thin slab's, which may be surface states, and aren't the bulk's ionisation energy or electron affinity.", "edges": {"r²SCAN+rVV10": {"before": {"whole_slab": [-5.14, -3.24], "upper_half": [-5.14, -3.24]}, "after": {"whole_slab": [-5.65, -2.66], "upper_half": [-5.65, -2.66]}}, "HSE06": {"before": {"whole_slab": [-5.7, -2.94], "upper_half": [-5.7, -2.94]}, "after": {"whole_slab": [-6.26, -2.38], "upper_half": [-6.26, -2.38]}}}, "rise_of_the_vacuum_level_over_the_held_atoms'_potential": {"r²SCAN+rVV10": -0.42, "RPBE": -0.35, "rev-vdW-DF2": -0.41, "HSE06": -0.42}}, "other_structures": {"others_that_r²SCAN+rVV10_relaxed_to_within_0.01_to_0.2_eV_a_cell": 2}, "structure": {"about": "Relaxed in r²SCAN+rVV10, in Cartesian Å, and without its 36 deepest atoms.", "cell": [[11.558, 0.0, 0.0], [-1.572, 11.451, 0.0], [0.0, 0.0, 26.0]], "added": ["Cl 5.62 5.30 10.84", "Cl 10.00 1.48 10.84", "Cl 1.25 9.11 10.84", "H 9.58 6.63 9.11", "H 5.21 10.45 9.10", "H 2.41 2.82 9.10"], "others": ["Si 1.29 9.19 8.80", "Si 5.67 5.37 8.80", "Si 10.05 1.55 8.80", "N -0.25 5.25 8.38", "N 6.93 9.07 8.38", "N 4.13 1.44 8.38", "N 4.79 10.96 8.33", "N 1.98 3.32 8.33", "N 9.16 7.14 8.33", "N 2.93 8.88 8.30", "N 7.31 5.06 8.30", "N 0.12 1.25 8.30", "N 5.14 6.93 8.28", "N 0.76 10.74 8.28", "N 9.52 3.11 8.28", "Si 3.54 7.34 8.16", "Si -0.84 11.16 8.16", "Si 7.92 3.52 8.16", "N 9.01 0.38 8.14", "N 4.64 4.20 8.14", "N 0.26 8.02 8.14", "N 6.82 2.30 8.08", "N 9.63 9.93 8.08", "N 2.44 6.11 8.08", "Si 7.90 10.19 7.71", "Si 5.09 2.56 7.71", "Si 0.72 6.38 7.71", "Si 7.38 0.68 7.67", "Si 3.00 4.50 7.67", "Si 10.18 8.32 7.67", "Si 6.15 8.09 7.36", "Si 3.34 0.45 7.36", "Si 10.52 4.27 7.36", "Si 3.88 9.97 7.29", "Si 1.08 2.34 7.29", "Si 8.26 6.16 7.29", "N 4.86 8.85 6.38", "N 2.06 1.22 6.38", "N 9.24 5.03 6.38", "N 2.76 10.86 6.35", "N -0.04 3.23 6.35", "N 7.14 7.05 6.35", "N 7.25 0.59 5.94", "N 10.06 8.23 5.94", "N 2.87 4.41 5.94", "N 7.88 10.16 5.94", "N 5.08 2.52 5.94", "N 0.70 6.34 5.94", "Si 6.14 1.52 5.00", "Si 6.75 11.06 5.00", "Si 3.95 3.42 5.00", "Si 8.94 9.15 5.00", "Si -0.43 7.24 5.00", "Si 1.76 5.33 5.00", "Si 2.61 10.73 4.63", "Si 4.80 8.82 4.63", "Si 2.00 1.19 4.63", "Si 6.99 6.91 4.63", "Si 9.18 5.00 4.63", "Si -0.19 3.10 4.63"]}, "beyond_DFT": {"method": "The RPA is exact exchange and the random-phase approximation's correlation on PBEsol's orbitals, in our DFT code, as single points without spin on the r²SCAN+rVV10 structures, and rSE adds renormalised single excitations. The slabs have one shifted k-point, or 2×2 where that needed a large correction, and 10 Å or more of vacuum, and the response a cutoff of 200 eV, with our DFT code's own corrections for the mesh and that cutoff. A 2×2 mesh moved three such energies by at most 2%, and six with large corrections by 1 to 22% (about 0.02 eV at most). 400 eV moved three on Si(100) by about 1%. These values haven't been checked against measurements.", "k_mesh": "1×1", "reaction": "HCl(g) → HCl(surface, split or whole)", "mean_from_the_starting_surface_eV": {"RPA": -4.22, "RPA+rSE": -4.13}}, "run_times": ["r²SCAN+rVV10 relaxation of the starting surface in our DFT code, with other functionals' single points (96 atoms): 328 s on 16 vCPUs (AMD EPYC).", "r²SCAN+rVV10 relaxations of a gas in our DFT code, with other functionals' single points (2 atoms): 291 s on 8 vCPUs (AMD EPYC).", "relaxations with the treatment undone, on the learned potential PET-MAD-S (1.6): 25 s on 16 vCPUs (AMD EPYC 9755).", "HSE06 single points in our DFT code, from r²SCAN+rVV10's states, 2 runs (96 to 102 atoms): 475 to 635 s each on 32 vCPUs (Intel Xeon).", "basin hopping on the learned potentials PET-MAD-XS and PET-MAD-S (1.6), 2 runs (102 atoms): 1,378 to 1,542 s each on 16 vCPUs (AMD EPYC, Intel Xeon).", "random changes to structures, with no calculation: 9 s on 4 vCPUs (AMD EPYC).", "relaxations with a learned potential, and not DFT, 3 runs (102 atoms): 1 to 25 s each on one shared H100.", "r²SCAN+rVV10 relaxations of a coverage's candidates in our DFT code, with other functionals' single points (102 atoms): 3,353 s on 16 vCPUs (Intel Xeon).", "a look for atoms to remove, on the learned potential PET-MAD-S (1.6): 2 s on 16 vCPUs (Intel Xeon).", "the RPA on PBEsol's orbitals, in our DFT code, 3 runs (2 to 102 atoms): 12 to 46 s each on one H100."]}